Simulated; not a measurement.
{"material": "amorphous W₇₈Al₂₂", "nominal_atomic_percent": {"Al": 22.0, "W": 78.0}, "how_its_cells_were_made": "The learned potential PET-MAD-S 1.6 cooled 6 melts of about 100 atoms (starting temperature 3300 to 3400 K) at 37 to 340 K/ps, with its pressure corrected to DFT's, to 45% of their starting temperature, and then to 300 K in a few ps. VASP, in r²SCAN at one k-point, without spin, then relaxed each glass's atoms and volume at 0 K. So fast a quench leaves more disorder than a real glass has, and the composition may really crystallise or unmix.", "cell": "Number 2 of 5. One cell's values scatter about the glass's.", "atoms_in_the_cell": {"Al": 22, "W": 78}, "structure": {"method": "A learned potential's quench, relaxed in r²SCAN by VASP.", "cubic_cell_side_angstrom": 11.703, "positions_angstrom": {"Al": [[1.19, 6.46, 8.64], [4.98, 4.82, 9.02], [3.42, 10.36, 5.81], [1.34, 1.8, 9.21], [3.49, 9.37, 3.3], [10.74, 2.9, 1.89], [1.44, 4.24, 7.03], [10.28, 4.61, 6.07], [0.38, 1.03, 0.23], [11.27, 6.93, 3.89], [2.24, 0.88, 6.36], [4.88, 1.12, 5.95], [8.96, 8.03, 3.42], [9.68, 5.76, 10.45], [7.45, 1.41, 5.05], [7.28, 11.0, 6.7], [8.84, 3.39, 9.77], [2.65, 11.24, 11.35], [11.63, 11.69, 4.54], [0.23, 11.38, 7.29], [3.89, 1.99, 10.47], [5.37, 9.36, 7.26]], "W": [[8.79, 2.79, 7.19], [7.94, 8.3, 7.58], [11.07, 4.24, 8.57], [3.42, 6.75, 9.98], [8.96, 9.5, 1.34], [4.76, 11.16, 1.67], [8.9, 1.67, 0.01], [5.71, 10.92, 4.32], [8.22, 2.47, 2.7], [3.06, 3.14, 5.26], [5.78, 3.51, 6.74], [6.39, 4.57, 2.17], [10.91, 8.28, 10.38], [1.81, 3.37, 0.41], [10.25, 0.29, 2.01], [4.55, 7.91, 5.09], [6.96, 10.09, 9.25], [7.2, 8.82, 5.18], [0.53, 6.66, 6.21], [0.58, 4.25, 4.39], [3.03, 8.23, 7.49], [9.73, 10.11, 8.39], [8.87, 4.3, 0.77], [1.34, 7.95, 2.07], [3.27, 0.64, 3.87], [2.73, 10.92, 8.47], [3.32, 4.0, 2.71], [7.65, 4.15, 5.02], [10.45, 7.26, 1.27], [9.62, 0.42, 6.42], [1.31, 8.88, 4.88], [7.38, 11.69, 1.79], [10.23, 7.03, 8.09], [4.43, 4.37, 0.11], [4.54, 6.7, 2.48], [10.06, 2.33, 4.49], [3.58, 5.67, 7.02], [1.62, 11.03, 2.32], [9.41, 5.07, 3.27], [10.19, 9.3, 5.79], [0.29, 10.94, 9.84], [6.89, 6.55, 3.84], [7.84, 6.86, 1.23], [8.26, 7.91, 10.28], [8.02, 0.85, 8.81], [5.91, 7.33, 9.08], [0.54, 5.97, 11.11], [0.39, 5.17, 1.97], [0.48, 8.9, 7.86], [6.57, 9.47, 0.07], [10.51, 1.34, 9.15], [5.19, 0.39, 8.48], [1.1, 1.95, 3.07], [8.91, 6.74, 5.68], [3.56, 2.62, 7.9], [3.41, 1.58, 1.31], [6.18, 8.94, 2.58], [1.81, 8.72, 10.29], [11.16, 3.46, 10.99], [6.24, 0.32, 10.98], [6.34, 2.73, 9.4], [4.89, 4.94, 4.62], [7.03, 5.09, 10.78], [8.74, 10.89, 4.01], [11.62, 2.2, 6.55], [0.03, 10.04, 0.56], [11.06, 9.5, 3.1], [6.13, 6.42, 6.57], [2.36, 6.42, 4.14], [5.46, 2.21, 3.46], [6.14, 2.43, 0.75], [9.18, 10.94, 10.93], [5.46, 7.0, 11.7], [2.26, 4.29, 9.71], [4.38, 9.51, 9.88], [7.99, 5.27, 8.1], [2.66, 6.13, 0.79], [3.59, 8.88, 0.71]]}}, "density": {"method": "The volume that VASP's r²SCAN gave after the learned potential's quench.", "known_error": "Against 31 measured amorphous metals it was 3% high on average, and its root-mean-square error in a change was 9%.", "g_per_cm3": 15.5}, "resistivity": {"method": "Calculated by the Kubo–Greenwood formula, in r²SCAN without spin, by our plane-wave PAW DFT code, at 500 eV on a shifted 3×3×3 mesh. The formula's delta function is broadened to a half-width of 0.1 eV at 1/e of its height. The conductivity is averaged over the axes. The structure is VASP's relaxed one, with no thermal motion, so the temperature enters only by the Fermi function. Spin–orbit coupling, localisation beyond the cell, and a real sample's impurities, voids and surfaces are left out.", "known_error": "It narrowly missed our bar on 93 measured amorphous metals with under 40% of Mn, Fe and Co. It was about 10% low on average, and the root-mean-square error of the logarithm was 26% (32% among films), against 53% for one constant. By a split made afterwards, the 71 that are based on transition metals give 21% against 28%, with 83% of clearly different pairs in the right order, where our bar is 85%. All ten that measure over 300 µΩ cm came out at 0.4 to 0.7 of that. Only one of the 93 held nitrogen, and none was a boride or phosphide of an early transition metal.", "cautions": ["Some of these results are doubtful; see the notes after them."], "at_300_k_microohm_cm": 171.0, "at_other_broadenings_microohm_cm": {"0.05 eV": 167.0, "0.2 eV": 168.0, "0.4 eV": 160.0}, "notes_on_the_results": {"cautions": ["In this cell, Bragg reflections are stronger than in most of our glasses, and such partial order can lower the resistivity.", "Among the checked alloys that were calculated at 100 to 200 µΩ cm, one constant did as well as this method (22%), so a small difference from another such alloy may not be real."]}}, "density_of_states": {"method": "Our sums over the same levels, in r²SCAN without spin, by our plane-wave PAW DFT code, each broadened by exp(−x²/s²) with s = 0.15 eV, and counting both spins.", "known_error": "It wasn't checked against measurements. A measured Sommerfeld coefficient is larger than the bare one, by the electrons' coupling to vibrations and spins.", "at_the_fermi_level_per_ev_and_atom": 0.58}, "run_times": ["r²SCAN ground state and Kubo–Greenwood sums in our DFT code (100 atoms): 226 s on 16 vCPUs (AMD EPYC)."]}